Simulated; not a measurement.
{"formula": "CsLi(NH2)2", "space_group": "P6_222", "property": "infrared spectrum", "method": {"name": "r²SCAN, from the harmonic vibrations at Γ and the Born charges", "program": "dft", "known_error": "In our tests of r²SCAN on 200 measured infrared and Raman lines of 41 crystals, half of the frequencies were within 1.6% and nine in ten within 7%, soft ones worst, but no intensity was compared with a measurement."}, "notes": ["By symmetry, the optical modes are 4A1 + 11E2, seen in Raman spectra alone; 6A2, seen in infrared spectra alone; 12E1, seen in both Raman and infrared spectra; and 7B1 + 6B2, seen in neither.", "Only a few kinds of bond are examined in naming a mode's motion, so it may also stretch others.", "The lines are at their harmonic, transverse frequencies. Stability away from Γ wasn't calculated. Intensities are areas, averaged over directions and for a mole of the formula as it's written. A relative one has the largest as 100, and is null where symmetry forbids the line. Brackets give the direction of the field that is absorbed. Only the main shares of the kinetic energy are given.", "Harmonic stretches of bonds to H lie several per cent above the real ones.", "The remaining notes are on the crystal's structure and ground state.", "The gap in r²SCAN is typically 20 to 30% too narrow, by our tests."], "structure": {"cell": {"a": 6.319, "c": 8.3}, "sites": [["Cs", "3c", 0.5, 0, 0], ["Li", "3b", 0, 0, 0.5], ["N", "6i", 0.1439, 0.2878, 0], ["H", "12k", 0.0957, 0.4039, 0.052]], "relaxed_in": "r²SCAN", "starting_structure": "a calculated one from the Materials Project"}, "values": {"infrared_active_lines": 18, "strongest_line_cm-1": 552, "its_intensity_km_per_mol": 386, "total_intensity_km_per_mol": 2109, "highest_polar_longitudinal_frequency_cm-1": 3488, "lines": [{"frequency_cm-1": 42, "symmetry": "B1", "relative_intensity": null, "raman_active": false, "kinetic_energy": "Cs 96%"}, {"frequency_cm-1": 45, "symmetry": "E1 (⊥ c)", "relative_intensity": 0, "raman_active": true, "kinetic_energy": "Cs 97%"}, {"frequency_cm-1": 45, "symmetry": "B2", "relative_intensity": null, "raman_active": false, "kinetic_energy": "Cs 99%"}, {"frequency_cm-1": 67, "symmetry": "E2", "relative_intensity": null, "raman_active": true, "kinetic_energy": "Cs 100%"}, {"frequency_cm-1": 80, "symmetry": "E1 (⊥ c)", "relative_intensity": 47, "raman_active": true, "kinetic_energy": "N 61%, Cs 24%", "motion": "shifts NH₂ groups"}, {"frequency_cm-1": 98, "symmetry": "A2 (∥ c)", "relative_intensity": 27, "raman_active": false, "kinetic_energy": "N 65%, Cs 19%", "motion": "shifts NH₂ groups"}, {"frequency_cm-1": 106, "symmetry": "B1", "relative_intensity": null, "raman_active": false, "kinetic_energy": "N 85%", "motion": "shifts NH₂ groups"}, {"frequency_cm-1": 147, "symmetry": "A2 (∥ c)", "relative_intensity": 2, "raman_active": false, "kinetic_energy": "N 87%", "motion": "shifts NH₂ groups"}, {"frequency_cm-1": 147, "symmetry": "E1 (⊥ c)", "relative_intensity": 2, "raman_active": true, "kinetic_energy": "N 69%, H 17%", "motion": "shifts NH₂ groups"}, {"frequency_cm-1": 183, "symmetry": "B2", "relative_intensity": null, "raman_active": false, "kinetic_energy": "N 80%", "motion": "shifts NH₂ groups"}, {"frequency_cm-1": 186, "symmetry": "E1 (⊥ c)", "relative_intensity": 4, "raman_active": true, "kinetic_energy": "N 62%, H 37%", "motion": "turns NH₂ groups"}, {"frequency_cm-1": 196, "symmetry": "E2", "relative_intensity": null, "raman_active": true, "kinetic_energy": "N 89%", "motion": "shifts NH₂ groups"}, {"frequency_cm-1": 224, "symmetry": "E1 (⊥ c)", "relative_intensity": 2, "raman_active": true, "kinetic_energy": "H 67%, N 31%", "motion": "shifts NH₂ groups"}, {"frequency_cm-1": 226, "symmetry": "A2 (∥ c)", "relative_intensity": 74, "raman_active": false, "kinetic_energy": "H 91%", "motion": "turns NH₂ groups"}, {"frequency_cm-1": 252, "symmetry": "E2", "relative_intensity": null, "raman_active": true, "kinetic_energy": "N 80%", "motion": "shifts NH₂ groups"}, {"frequency_cm-1": 268, "symmetry": "B1", "relative_intensity": null, "raman_active": false, "kinetic_energy": "N 52%, H 43%"}, {"frequency_cm-1": 290, "symmetry": "B1", "relative_intensity": null, "raman_active": false, "kinetic_energy": "H 47%, N 29%, Li 24%"}, {"frequency_cm-1": 297, "symmetry": "B2", "relative_intensity": null, "raman_active": false, "kinetic_energy": "H 98%", "motion": "turns NH₂ groups"}, {"frequency_cm-1": 309, "symmetry": "E1 (⊥ c)", "relative_intensity": 24, "raman_active": true, "kinetic_energy": "H 64%, Li 20%, N 16%", "motion": "turns NH₂ groups"}, {"frequency_cm-1": 315, "symmetry": "E2", "relative_intensity": null, "raman_active": true, "kinetic_energy": "N 83%, H 17%", "motion": "shifts NH₂ groups"}, {"frequency_cm-1": 326, "symmetry": "A1", "relative_intensity": null, "raman_active": true, "kinetic_energy": "N 88%", "motion": "shifts NH₂ groups"}, {"frequency_cm-1": 337, "symmetry": "E2", "relative_intensity": null, "raman_active": true, "kinetic_energy": "H 88%", "motion": "turns NH₂ groups"}, {"frequency_cm-1": 344, "symmetry": "B1", "relative_intensity": null, "raman_active": false, "kinetic_energy": "H 59%, Li 22%, N 19%", "motion": "turns NH₂ groups"}, {"frequency_cm-1": 366, "symmetry": "A2 (∥ c)", "relative_intensity": 61, "raman_active": false, "kinetic_energy": "Li 77%"}, {"frequency_cm-1": 377, "symmetry": "E1 (⊥ c)", "relative_intensity": 23, "raman_active": true, "kinetic_energy": "H 46%, Li 45%"}, {"frequency_cm-1": 399, "symmetry": "B2", "relative_intensity": null, "raman_active": false, "kinetic_energy": "Li 91%"}, {"frequency_cm-1": 435, "symmetry": "E2", "relative_intensity": null, "raman_active": true, "kinetic_energy": "Li 58%, H 30%"}, {"frequency_cm-1": 435, "symmetry": "E1 (⊥ c)", "relative_intensity": 21, "raman_active": true, "kinetic_energy": "Li 60%, H 33%"}, {"frequency_cm-1": 443, "symmetry": "A2 (∥ c)", "relative_intensity": 70, "raman_active": false, "kinetic_energy": "H 95%", "motion": "turns NH₂ groups"}, {"frequency_cm-1": 495, "symmetry": "E2", "relative_intensity": null, "raman_active": true, "kinetic_energy": "H 95%", "motion": "turns NH₂ groups"}, {"frequency_cm-1": 516, "symmetry": "B1", "relative_intensity": null, "raman_active": false, "kinetic_energy": "H 52%, Li 43%"}, {"frequency_cm-1": 544, "symmetry": "A1", "relative_intensity": null, "raman_active": true, "kinetic_energy": "H 100%", "motion": "turns NH₂ groups"}, {"frequency_cm-1": 551, "symmetry": "E2", "relative_intensity": null, "raman_active": true, "kinetic_energy": "H 69%, Li 27%", "motion": "turns NH₂ groups"}, {"frequency_cm-1": 552, "symmetry": "E1 (⊥ c)", "relative_intensity": 100, "raman_active": true, "kinetic_energy": "H 47%, Li 45%"}, {"frequency_cm-1": 1514, "symmetry": "E2", "relative_intensity": null, "raman_active": true, "kinetic_energy": "H 92%", "motion": "bends NH₂ groups"}, {"frequency_cm-1": 1522, "symmetry": "B2", "relative_intensity": null, "raman_active": false, "kinetic_energy": "H 92%", "motion": "bends NH₂ groups"}, {"frequency_cm-1": 1546, "symmetry": "E1 (⊥ c)", "relative_intensity": 23, "raman_active": true, "kinetic_energy": "H 92%", "motion": "bends NH₂ groups"}, {"frequency_cm-1": 1549, "symmetry": "A1", "relative_intensity": null, "raman_active": true, "kinetic_energy": "H 93%", "motion": "bends NH₂ groups"}, {"frequency_cm-1": 3402, "symmetry": "B2", "relative_intensity": null, "raman_active": false, "kinetic_energy": "H 96%", "motion": "stretches N–H symmetrically"}, {"frequency_cm-1": 3404, "symmetry": "E1 (⊥ c)", "relative_intensity": 39, "raman_active": true, "kinetic_energy": "H 96%", "motion": "stretches N–H symmetrically"}, {"frequency_cm-1": 3410, "symmetry": "E2", "relative_intensity": null, "raman_active": true, "kinetic_energy": "H 96%", "motion": "stretches N–H symmetrically"}, {"frequency_cm-1": 3414, "symmetry": "A1", "relative_intensity": null, "raman_active": true, "kinetic_energy": "H 96%", "motion": "stretches N–H symmetrically"}, {"frequency_cm-1": 3482, "symmetry": "E1 (⊥ c)", "relative_intensity": 12, "raman_active": true, "kinetic_energy": "H 92%", "motion": "stretches N–H antisymmetrically"}, {"frequency_cm-1": 3487, "symmetry": "A2 (∥ c)", "relative_intensity": 15, "raman_active": false, "kinetic_energy": "H 92%", "motion": "stretches N–H antisymmetrically"}, {"frequency_cm-1": 3489, "symmetry": "B1", "relative_intensity": null, "raman_active": false, "kinetic_energy": "H 92%", "motion": "stretches N–H antisymmetrically"}, {"frequency_cm-1": 3495, "symmetry": "E2", "relative_intensity": null, "raman_active": true, "kinetic_energy": "H 92%", "motion": "stretches N–H antisymmetrically"}]}, "ground_state": {"method": "r²SCAN", "program": "dft", "energy_above_hull_meV_per_atom": 0, "magnetic_order": "none"}, "notes_on_the_results": {"notes": ["The Born charges, as means over directions and each element's atoms, are 1.24 for Cs, 0.97 for Li, −1.23 for N and 0.06 for H. A line's dipole needn't follow from the mean Born charges, since their principal values run from −1.77 to −0.94 for N and from −0.32 to 0.33 for H."]}, "run_times": {"this_property": ["r²SCAN DFPT Γ-point phonons, permittivity and Born charges with their ground state (24 atoms, 100 k-points, further k-points of its own for the field's response): 41 s on 16 vCPUs (AMD EPYC)."]}}